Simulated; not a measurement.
{"formula": "TiCuZn6", "space_group": "Amm2", "property": "magnetic ground state among collinear orders", "method": {"name": "r²SCAN", "program": "dft", "known_error": "On metals with no moment on V to Ni or in an f shell in our tests, it told rightly whether a magnet has a net moment or is an antiferromagnet in 4 of 7, gave moments to 7 of 18 that have no magnetic order, and made weak magnets' moments several times too large. Its competing phases and elements may have used any of our builds. Put on one zero, their energies agreed within 0.13 meV per atom in nine of ten, but about one magnetic run in fifty ended in another state."}, "notes": ["The moments are spins alone, and a site's is that within a sphere whose radius is about 0.4 of its atom's shortest bond."], "caution": "Some of these results are doubtful; see the notes after them.", "structure": {"cell": {"a": 4.128, "b": 6.145, "c": 8.907}, "sites": [["Ti", "2a", 0, 0, 0], ["Cu", "2b", 0.5, 0, 0.2454], ["Zn", "2a", 0, 0, 0.4378], ["Zn", "2b", 0.5, 0, 0.8047], ["Zn", "4d", 0, 0.2163, 0.7226], ["Zn", "4e", 0.5, 0.216, 0.5267]], "relaxed_in": "r²SCAN", "starting_structure": "a calculated one from the Alexandria database"}, "values": {"magnetic_order": "antiferromagnetic", "kind_of_order_is_decided_in_this_method": true, "net_moment_μB_per_formula_unit": 0.0, "site_moments_μB": {"Ti": [0.56, -0.56]}, "list_of_orders": [{"order": "the ground state's order (spins opposed in all of the Ti–Ti pairs at 4.11 Å and half at 5.40 Å)", "energy_meV_per_magnetic_atom": -11.0}, {"order": "spins opposed in none of the Ti–Ti pairs at 4.11 Å and half at 5.40 Å (0.4 μB on Ti)", "energy_meV_per_magnetic_atom": -7.7}, {"order": "spins opposed in none of the Ti–Ti pairs at 4.11 Å and all at 5.40 Å", "energy_meV_per_magnetic_atom": -2.2}, {"order": "no moments", "energy_meV_per_magnetic_atom": 0}]}, "ground_state": {"method": "r²SCAN", "program": "dft", "energy_above_hull_meV_per_atom": 72}, "notes_on_the_results": {"notes": ["By their coarse meshes of k-points, the list's energies can be several meV off.", "Spins are opposed in all of the Ti–Ti pairs at 4.13 Å and in half at 5.41 Å. The spins form alternating (111) layers, 3.2 Å apart. Only some starts reach its moments, and DFT often gives such a metal moments that the real one lacks, so this one's may not be real.", "This is the lowest state found from nine collinear starts. The list's distances and energies, per Ti, are from rougher runs with fewer k-points, on the structure to which parallel spins first relaxed. With the two compared states relaxed and with the full k-points, this state lies 6.6 meV per Ti below parallel spins.", "Parallel spins gain 5.5 meV per Ti over the state without moments, to which they first led, when they are relaxed from the opposed order's symmetrised structure and larger moments. The comparison of the orders is with that state."]}}